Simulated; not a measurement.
{"formula": "WMoCo2P4", "space_group": "P-6m2", "property": "optical response and colour of a metal", "method": {"name": "r²SCAN", "program": "dft", "known_error": "In our tests on 21 metals, its reflectance near 633 nm missed the measured one by 4 percentage points in the median, but by 19 to 28 in copper, TiN and AuAl₂, and in an earlier test by 38 in VN."}, "notes": ["The spectrum is that of independent particles, without local fields or spin–orbit coupling. The free electrons' damping isn't calculated, but taken as 0.1 eV. The transitions between bands are smeared by 0.1 eV, and their lifetimes, which would smooth peaks and dips, are left out.", "A reflectance is a flat surface's at normal incidence, and the colour is that of its mirror reflection in daylight. They and ε are means over polarisations. The film is free-standing and has that mean ε, and the sunlight is AM1.5G. The sphere is far smaller than the wavelength, and a value for a range is a mean over photon energy. The dip is the lowest clear local minimum from 390 to 750 nm, and its place is only rough.", "The lowest plasmon is taken as the first energy at which ε₁ rises through zero with an ε₂ under 2, or under 5 if that zero is sharp. The strongest peak of energy loss can lie far higher. Over 8 eV ε₁ often grazes zero, so the plasmon can be many eV wide, and another zero could have counted. Its energy hasn't been tested against measurement."], "structure": {"cell": {"a": 3.292, "c": 11.132}, "sites": [["W", "1a", 0, 0, 0], ["Mo", "1b", 0, 0, 0.5], ["Co", "2g", 0, 0, 0.2502], ["P", "2h", "1/3", "2/3", 0.1414], ["P", "2i", "2/3", "1/3", 0.3586]], "relaxed_in": "r²SCAN", "starting_structure": "a calculated one from the Open Quantum Materials Database"}, "values": {"unscreened_plasma_energy_of_free_electrons_eV": 4.23, "least_unscreened_plasma_energy_over_polarisations_eV": 4.11, "polarisation_of_plasmon_and_onset": "none, as they are those of the mean ε", "lowest_plasmon_eV": 22.16, "interband_onset_eV": null, "reflectance_percent": {"450 nm": 49, "550 nm": 44, "633 nm": 50, "650 nm": 51}, "permittivity_at_633_nm": {"ε1": 4.9, "ε2": 20}, "dip_in_reflectance": {"wavelength_nm": 520, "reflectance_percent": 43}, "interband_ε2": {"0.5 eV": 3.7, "0.75 eV": 9.4, "1 eV": 21, "1.25 eV": 21, "1.5 eV": 23, "2 eV": 19, "3 eV": 17, "5 eV": 13}, "colour_CIELAB": {"L*": 73, "a*": 6, "b*": -2, "C*": 7}, "sunlight_absorbed_by_an_opaque_piece_percent": 49, "daylight_through_a_10_nm_film_percent": 27, "width_of_hyperbolic_range_eV": 0.0, "absorption_of_a_small_sphere_in_water_um2_per_um3": {"400 to 700 nm": 12, "700 to 1350 nm": 4.5}, "mean_interband_ε2_from_800_to_2500_nm": 16}, "ground_state": {"method": "r²SCAN", "program": "dft", "energy_above_hull_meV_per_atom": 0, "magnetic_order": "none"}, "notes_on_the_results": {"notes": ["The free electrons' plasma energy is 4.23 eV (4.1 across c and 4.5 along c). The mean ε₁ first rises through zero at 0.72 eV, but with an ε₂ of 13 that is too damped to count as a plasmon. The lowest zero that is sharp, or has little loss, is the plasmon at 22.16 eV.", "Up to 8 eV, the mean ε₂ of the transitions between bands has local peaks of 24 at 1.6 eV, 20 at 2.8 eV and 16 at 5.8 eV. It is already over 1 at 0.3 eV, the lowest energy that is looked at, so no onset is given. A clear window, in which it stays under 1 just above the plasmon, is looked for only where the plasmon lies under 5 eV.", "At 633 nm, depending on the polarisation, it reflects 47% across c and 56% along c, a contrast of 9 points.", "Between 0.5 and 5 eV, a small sphere of it in water absorbs with its most prominent peak at 0.89 eV, where its cross-section for each volume is 6.6 μm² per μm³ and ε is −3.2 + 6.0i for the polarisation that absorbs most. By 5 eV that cross-section has risen further, to 28. The sphere's plasmon needs ε₁ near −3.5 and a small ε₂.", "From 6.27 eV to 6.86 eV, ε₁ is negative for one polarisation and positive for another, and that is the widest of several such stretches. But to count as hyperbolic it has to be larger in size than ε₂ in both, and no such range is 0.05 eV wide. Within that stretch it comes nearest at 6.38 eV, where ε is 1.5 + 12i across c and −2.2 + 17i along c."]}, "run_times": {"this_property": ["r²SCAN single point with independent-particle optics (8 atoms, 676 k-points, 96 bands, k·p interpolation between the k-points): 72 s on 4 vCPUs (AMD EPYC)."]}}